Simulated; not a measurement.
{"formula": "WMoSe4", "space_group": "Cmm2", "property": "point defect", "of": {"defect": "Se on W's site"}, "method": {"name": "r²SCAN+rVV10 supercell at one k-point, searched from several starting structures in PBEsol, corrected for its size, and set against HSE06's band edges", "program": "VASP 6.6.1, with our DFT code for the band edges and the permittivity, and pydefect 0.10.1 for the correction", "known_error": "This sort of defect wasn't checked systematically, but donors' levels deeper than 0.1 eV were 0.4 eV from measured ones on average, and anion vacancies' 0.6 eV; formation energies were 0.5 eV off for Schottky and Frenkel pairs, nearly all in halides, and a like calculation of neutral oxygen vacancies was 0.8 eV off."}, "notes": ["Charges from +2 to −4 were calculated, in a supercell of 48 atoms whose images lie 10.1 Å apart. There, at one mean-value k-point, away from Γ, VASP relaxed 28 defect structures with PBEsol, and then, with r²SCAN+rVV10, the best at each charge that the defect held. A relaxation stops, often at its first step in the second functional, once it is predicted to gain under 4 meV more in the first or 8 meV in the second, and that gain is counted. One that runs out of steps may have up to 50 meV left. The size correction (after Kumagai and Oba) uses a static permittivity of 6.2 to 15.4 by axis."], "caution": "Some of these results are doubtful; see the notes after them.", "values": {"host_band_gap_eV": 1.5, "stable_charges": [0, -1, -2], "further_charges_may_be_stable": true, "transition_levels": [{"charges": "0/-1", "above_valence_band_eV": 0.72, "below_conduction_band_eV": 0.77}, {"charges": "-1/-2", "above_valence_band_eV": 1.28, "below_conduction_band_eV": 0.22}], "formation_energy_with_fermi_level_at_valence_band_top_eV": {"+2": 3.07, "+1": 2.63, "0": 2.63, "-1": 3.35, "-2": 4.63, "-3": 6.45}, "formation_energy_with_fermi_level_in_mid_gap_eV": 2.6, "growth_for_these_energies": {"favours_the_defect": "most", "chemical_potentials_from_elements_at_0_K_eV": {"Se": 0.0, "W": -1.85}, "in_equilibrium_with": ["the phases into which the crystal would decompose, in its place", "elemental Se", "solid MoSe₂ from the Materials Project"]}, "opposite_growth": {"chemical_potentials_from_elements_at_0_K_eV": {"Se": -0.93, "W": 0.0}, "in_equilibrium_with": ["the phases into which the crystal would decompose, in its place", "elemental W", "solid MoSe₂ from the Materials Project"], "adds_to_formation_energy_eV": 2.78}, "unpaired_electrons": {"0": 0, "-1": 1, "-2": 0}, "capture_of_a_carrier": {"charge_before": 0, "captures": "electron", "zero_phonon_line_eV": 0.77, "relaxation_energy_eV": 0.14, "mean_phonon_energy_meV": 14, "huang_rhys_factor": null, "classical_barrier_to_nonradiative_capture_eV": 0.75, "emission_peak_if_radiative_eV": 0.64, "emission_width_at_300_K_eV": 0.2}}, "structure": {"cell": {"a": 3.311, "b": 13.329, "c": 5.713}, "sites": [["W", "2a", 0, 0, 0], ["Mo", "2b", 0, 0.5, 0.4978], ["Se", "4e", 0, 0.1247, 0.3323], ["Se", "4e", 0, 0.3756, 0.8327]], "relaxed_in": "r²SCAN+rVV10", "starting_structure": "a calculated one from the Open Quantum Materials Database"}, "ground_state": {"method": "r²SCAN+rVV10", "program": "our DFT code", "energy_above_hull_meV_per_atom": 6, "magnetic_order": "none"}, "notes_on_the_results": {"notes": ["Aligned by the mean electrostatic potential, HSE06's valence-band top lies 0.20 eV below r²SCAN+rVV10's, and its conduction-band bottom 0.21 eV above r²SCAN+rVV10's, whose gap is 1.08 eV with the supercell's settings. These values leave out spin–orbit coupling, which narrows the ground state's gap by 0.04 eV. Unless it is said below, a deep level stays put while those edges move, so its depth changes by that edge's shift.", "No positive state was found to be stable in the gap (though the crossing (+1/0) lies only 0.01 eV inside the valence band).", "At a charge of 0, it has 4 Se at 2.53 Å and 2 Mo at 2.80 Å, where W had 6 Se at 2.53 Å (of which 2 Se are now 3.10 to 3.15 Å away), and lies 0.7 Å off the site. At a charge of −1, with one unpaired electron and 62% of the atoms' spin on two Mo, it has 4 Se at 2.54 Å, 1 W at 2.77 Å and 1 Mo at 2.79 Å, where W had 6 Se at 2.53 Å (of which 2 Se are now 3.17 Å away), and lies 0.7 Å off the site. At a charge of −2, it has 4 Se at 2.54 Å, 1 W at 2.78 Å and 1 Mo at 2.81 Å, where W had 6 Se at 2.53 Å (of which 2 Se are now 3.16 Å away), and lies 0.7 Å off the site.", "These energies put the crystal 6 meV per atom above its competing phases of other formulas, which is within the functional's error, so it is taken as level with them, which narrows the chemical potentials' range or fixes them.", "At a charge of 0 the defect can capture an electron from the conduction-band bottom, which frees 0.77 eV. The atoms then move, by 11.4 amu^½ Å in mass-weighted distance, and give 0.14 eV to phonons, so the emission peaks at 0.64 eV. By the forces that set off that motion, the phonons' mean energy is 14 meV, and so the Huang–Rhys factor is 9.5. That makes the band 0.10 eV wide at half its height in the cold, and 0.20 eV at 300 K. The two states' parabolas cross 0.75 eV up, which is the classical barrier to capture without light. Any error in HSE06's gap passes into these energies. Stiff modes rule the phonons' mean energy, and far softer ones the atoms' motion, so that Huang–Rhys factor can't be trusted. In our tests in GaN, this method's emission peaks were 0.15 to 0.9 eV too low.", "That near the conduction-band bottom, and at so high a charge, (−1/−2) may not lie in the gap at all, given the error of the correction for the cell's size. Not every starting structure settled in the search for a distortion that traps a hole at a charge of −2, so a lower state at a charge of −1 may have been missed.", "The charge +1 would be stable if its energy weren't taken to move with the valence-band top from r²SCAN to HSE06. In our runs HSE06 gave about two thirds of such defects a positive charge, so any level near that band may be wrong, and +1 may be stable.", "With the Fermi level at the valence-band top, the formation energy is 8.97 eV at a charge of −4. By these runs that charge is never stable, and in a larger cell the defect may not keep it.", "At a charge of +2 and +1, where it isn't stable, the last carriers may be the band's own, which only so small a cell holds near the defect. Only the nearest neighbours are listed, so longer bonds may be left out.", "The remaining notes are on the crystal's structure and ground state.", "Another structure of this formula, one from the Materials Project in space group P-6m2, lies 5 meV per atom below the crystal.", "At its size, the gap in r²SCAN+rVV10 is typically 20 to 40% too narrow, by our tests, and can be under half the real one."]}, "run_times": {"this_property": ["Our DFT code, r²SCAN single point, 2 runs (6 atoms): 8 s (80 k-points) and 12 s (360 k-points) on 4 vCPUs (AMD EPYC).", "Our DFT code, r²SCAN single point with band energies, 4 runs (6 atoms): from 9 s (80 k-points, bands at 10 k-points) to 15 s (80 k-points, bands at 100 k-points) on 4 vCPUs (AMD EPYC), summing to 47 s.", "Our DFT code, HSE06 single point with band energies (6 atoms, 144 k-points, bands at 4 k-points): 81 s on 16 vCPUs (AMD EPYC).", "Our DFT code, r²SCAN DFPT Γ-point phonons, permittivity and Born charges with their ground state (6 atoms, 144 k-points, further k-points of its own for the field's response): 37 s on 16 vCPUs (AMD EPYC).", "pydefect, finite-size charge corrections, 30 runs: 2 to 3 s each on 4 vCPUs, summing to 68 s.", "Its runs, timed or not, include those on the perfect crystal, and any on an element, but not those behind its hull of competing phases."]}}